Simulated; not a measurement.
{"formula": "ZnInGaSeS3", "space_group": "P1", "property": "electronic permittivity and Born charges", "method": {"name": "HSE06 perturbation theory, with the ions held, on the structure from r²SCAN", "program": "dft", "known_error": "In our tests of HSE06 on 19 crystals without moments, the electronic permittivity was typically 2% from the measured one, and at worst 35% too low."}, "notes": ["The indices and the reflectance, at normal incidence, hold well below the gap and above the vibrations, and the polarisability is by Clausius and Mossotti's relation. A single permittivity is a mean over directions, and the single index and the reflectance follow from the mean electronic permittivity. The principal indices are listed lowest first, and the birefringence is their spread.", "Tensors have x along a and y in the plane of a and b, and a Born tensor is that of the atom at its site's listed position, with a row for each direction of the field. An element's sites are numbered in the structure's order.", "The structure's stability wasn't tested in HSE06.", "The remaining notes are on the crystal's structure and ground state.", "The gap in r²SCAN is typically 20 to 30% too narrow, by our tests."], "values": {"electronic_permittivity": 5.47, "refractive_index": 2.34, "principal_refractive_indices": [2.323, 2.341, 2.352], "birefringence": 0.029, "reflectance_below_the_gap": 0.161, "electronic_polarisability_Å3_per_formula_unit": 23.6, "electronic_permittivity_tensor": [[5.44, -0.05, 0.03], [-0.05, 5.46, -0.01], [0.03, -0.01, 5.5]], "born_charges_e": [{"site": "Zn", "mean": 2.08, "tensor": [[2.21, 0.3, -0.02], [-0.34, 2.15, 0.03], [-0.04, 0.04, 1.88]]}, {"site": "In", "mean": 2.87, "tensor": [[2.91, -0.46, 0.04], [0.41, 2.98, -0.02], [0.06, -0.04, 2.74]]}, {"site": "Ga", "mean": 2.63, "tensor": [[2.4, 0.24, 0], [-0.22, 2.41, 0.01], [0.06, 0.04, 3.09]]}, {"site": "Se", "mean": -1.64, "tensor": [[-1.69, 0.3, -0.43], [0.37, -1.57, -0.43], [-0.44, -0.43, -1.65]]}, {"site": "S1", "mean": -1.98, "tensor": [[-1.87, -0.37, 0.34], [-0.3, -2.04, -0.45], [0.39, -0.51, -2.04]]}, {"site": "S2", "mean": -2.0, "tensor": [[-2.06, 0.34, 0.52], [0.39, -1.93, 0.45], [0.47, 0.4, -2.0]]}, {"site": "S3", "mean": -1.98, "tensor": [[-1.91, -0.35, -0.46], [-0.31, -2.0, 0.43], [-0.49, 0.51, -2.03]]}]}, "structure": {"cell": {"a": 5.581, "b": 5.582, "c": 6.551, "alpha": 114.32, "beta": 114.32, "gamma": 90.82}, "sites": [["Zn", "1a", 0, 0, 0], ["In", "1a", 0.4949, 0.5093, 0.0043], ["Ga", "1a", 0.2546, 0.7648, 0.5099], ["Se", "1a", 0.8902, 0.3761, 0.2872], ["S", "1a", 0.1104, 0.1101, 0.7368], ["S", "1a", 0.367, 0.8976, 0.2684], ["S", "1a", 0.6203, 0.6408, 0.7368]], "relaxed_in": "r²SCAN", "starting_structure": "a calculated one from the Open Quantum Materials Database"}, "ground_state": {"method": "r²SCAN", "program": "dft", "energy_above_hull_meV_per_atom": 12, "magnetic_order": "none"}, "run_times": {"this_property": ["HSE06 single point (7 atoms, 36 k-points): 15 s on 16 vCPUs (AMD EPYC).", "HSE06 DFPT permittivity and Born charges with their ground state (7 atoms, 36 k-points, further k-points of its own for the field's response): 4.1 min on 16 vCPUs (AMD EPYC).", "Together these used 70 vCPU-minutes."]}}